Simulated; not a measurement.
{"formula": "Ti2VZn2", "space_group": "C2/m", "property": "relaxed structure and formation energy", "method": {"name": "r²SCAN", "program": "dft", "known_error": "On magnetic metals in our tests, it missed measured formation enthalpies by 0.08 eV per atom and volumes by 2% on average. Its competing phases and elements may have used any of our builds. Put on one zero, their energies agreed within 0.13 meV per atom in nine of ten, but about one magnetic run in fifty ended in another state."}, "notes": ["A learned potential took the relaxation's first steps, and DFT finished it. No distortion of lower symmetry was looked for, except any that an order of spins or orbitals brings, so the crystal may be unstable against one.", "The hull is built from a list of measured and predicted phases of these elements, in the same method. Most of those were relaxed by a learned potential and then loosely by DFT, which in a few left the potential's cell as it was.", "In our tests the cohesive energies of 22 transition metals missed by 0.4 eV per atom on average, and a compound carries its elements' errors in proportion.", "The states at the Fermi level are averaged over about 0.1 eV.", "The formation energy is relative to ω-Ti (lower in r²SCAN than its usual form), bcc V and hcp Zn.", "Our list of phases has no other structure of this formula, so none was compared.", "r²SCAN can give a metal moments that are too large, or that the real one lacks, and can choose the wrong order."], "structure": {"cell": {"a": 12.762, "b": 4.382, "c": 2.766, "beta": 101.56}, "sites": [["Ti", "4i", 0.4, 0, 0.1878], ["V", "2a", 0, 0, 0], ["Zn", "4i", 0.1968, 0, 0.4879]], "relaxed_in": "r²SCAN", "before_relaxation": {"source": "a calculated one from the Alexandria database", "space_group": "C2/m", "cell": {"a": 12.889, "b": 4.373, "c": 2.749, "beta": 100.85}, "sites": [["Ti", "4i", 0.4016, 0, 0.1864], ["V", "2a", 0, 0, 0], ["Zn", "4i", 0.196, 0, 0.4838]]}}, "values": {"formation_energy_eV_per_atom": -0.14, "energy_above_hull_meV_per_atom": 70, "cohesive_energy_eV_per_atom": 3.54, "band_gap_eV": 0.0, "states_at_fermi_level_per_eV_per_atom": 0.69, "unenhanced_sommerfeld_coefficient_mJ_per_K2_per_mol_of_atoms": 1.63, "density_g_per_cm3": 6.08, "volume_Å3_per_atom": 15.16, "magnetic_order": "antiferromagnetic", "kind_of_order_is_decided_in_this_method": true, "net_moment_μB_per_formula_unit": 0.0, "dimensions_of_bonding": 3, "is_polar": false, "nearest_neighbours_Å": {"Zn–Zn": 2.57, "V–Zn": 2.6, "Ti–V": 2.64}, "neighbours": {"Ti": "4 V (2 at 2.64 and 2 at 3.21 Å), 6 Zn at 2.75 to 2.98 Å and 4 Ti (2 at 2.77, 1 at 2.78 and 1 at 2.94 Å)", "V": "4 Zn (2 at 2.60 and 2 at 3.12 Å), 8 Ti (4 at 2.64 and 4 at 3.21 Å) and 2 V at 2.77 Å", "Zn": "4 Zn (2 at 2.57 and 2 at 2.77 Å), 2 V at 2.60 and 3.12 Å and 6 Ti at 2.75 to 2.98 Å [distorted anticuboctahedron]"}, "lowest_mixture_of_other_formulas": [{"formula": "TiZn", "space_group": "P4/mmm", "share_of_atoms": 0.8, "formation_energy_eV_per_atom": -0.263, "structure_is_by_analogy": true}, {"formula": "V", "share_of_atoms": 0.2}], "energy_above_that_mixture_meV_per_atom": 70}, "run_times": {"relaxation_and_ground_state": ["The learned potential PET-OMat, first guess at the structure, which DFT may not use (5 atoms): 11 s on 4 vCPUs (AMD EPYC).", "r²SCAN single point, 8 runs (5 atoms): from 8 s (120 k-points, spin-polarised) to 20 s (648 k-points, spin-polarised, light settings) on 4 vCPUs (AMD EPYC), summing to 2.1 min.", "r²SCAN single point, 10 runs (spin-polarised): from 11 s (10 atoms, 324 k-points, light settings) to 30 s (20 atoms, 150 k-points, light settings) on 16 vCPUs (AMD EPYC), summing to 3.4 min.", "r²SCAN relaxation, 2 runs (spin-polarised, 6 steps): 17 s (5 atoms, 480 k-points) and 21 s (10 atoms, 245 k-points) on 16 vCPUs (AMD EPYC).", "r²SCAN single point with band energies (10 atoms, 630 k-points, bands at 817 k-points, spin-polarised): 50 s on 16 vCPUs (AMD EPYC).", "Together these used 87 vCPU-minutes."]}}